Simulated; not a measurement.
{"formula": "Cr3S4", "space_group": "C2/m", "property": "magnetic moments under pressure", "method": {"name": "r²SCAN, from cells of slightly less and more volume with the shape and atoms relaxed, at 0 K", "program": "dft", "known_error": "In our tests of r²SCAN on three strongly magnetic metals, the net moment's fall with pressure was within 12% of the measured one in two of them, but three times too small in YFe₂, and in 29 crystals whose d ln m/d ln V was 1 or more, another meta-GGA found no magnetic order in half, and typically differed by a factor of two in the rest."}, "notes": ["r²SCAN can give V, Cr or Mn moments that are too large, or that the real metal lacks, and may then make it far too soft. In one test, on ten metals in which a third or more of the atoms were of those elements and had at least 1 μB, three bulk moduli were 24 to 43% below the measured ones, and the rest within 18%.", "The remaining notes are on the crystal's structure and ground state.", "Without a U, r²SCAN can turn an insulating sulfide or selenide with moments into a metal, as r²SCAN did GaV₄S₈ in our tests, though most such metals had no gap in HSE06 either.", "r²SCAN can give a metal moments that are too large, or that the real one lacks, and can choose the wrong order.", "r²SCAN's large moments on Cr made several metals' volumes over 5% too large in our tests."], "caution": "The crystal's structure or ground state is in some doubt; see the notes after the results.", "values": {"log_moment_slope_with_log_volume": 0.5, "hydrostatic_bulk_modulus_GPa": 75.0}, "structure": {"cell": {"a": 12.664, "b": 3.47, "c": 5.966, "beta": 116.74}, "sites": [["Cr", "2a", 0, 0, 0], ["Cr", "4i", 0.2588, 0, 0.2795], ["S", "4i", 0.1241, 0, 0.4557], ["S", "4i", 0.3627, 0, 0.0195]], "relaxed_in": "r²SCAN", "starting_structure": "a calculated one from the Materials Project"}, "ground_state": {"method": "r²SCAN", "program": "dft", "energy_above_hull_meV_per_atom": 0, "magnetic_order": "antiferromagnetic"}, "notes_on_the_results": {"notes": ["With 2% less and more volume (steps of 0.02 in ln V), and the shape and atoms relaxed, in the same magnetic order, the pressure changes by +1.56 and −1.44 GPa, which is a bulk modulus of 75.0 GPa. Each 1% of volume changes a by 0.43%, b by 0.28% and c by 0.33%, and the angles too.", "The integral of the spin density's size, which is 1.43 μB per atom, changes by −1.04% when squeezed and by +0.98% when stretched, so d ln m/d ln V is 0.50.", "The remaining notes are on the crystal's structure and ground state.", "Against the structure on which the magnetic orders were first compared, the lowest one's relaxation strains the crystal by up to 1.9% and shifts atoms by up to 0.07 Å."]}, "run_times": {"this_property": ["r²SCAN relaxation in a fixed cell, 7 runs (14 atoms, 432 k-points, spin-polarised): from 29 s (2 steps) to 45 s (4 steps) on 16 vCPUs (AMD EPYC), summing to 4.5 min."]}}